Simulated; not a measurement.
{"formula": "CaPtO3", "space_group": "Cmcm", "property": "dielectric response", "method": {"name": "r²SCAN perturbation theory, at 0 K", "program": "dft"}, "notes": ["The indices and the reflectance, at normal incidence, hold well below the gap and above the vibrations, and the polarisability is by Clausius and Mossotti's relation. A single permittivity is a mean over directions, and the single index and the reflectance follow from the mean electronic permittivity. The principal indices are listed lowest first, and the birefringence is their spread.", "Tensors have x along a and y in the plane of a and b, and a Born tensor is that of the atom at its site's listed position, with a row for each direction of the field. An element's sites are numbered in the structure's order.", "The listed frequencies are harmonic, at Γ and transverse, with each degenerate set given once. Stability away from Γ wasn't calculated.", "The values leave out spin–orbit coupling.", "The remaining notes are on the crystal's structure and ground state.", "The measured crystal that matches it was made under high pressure, and may be only metastable at normal pressure.", "In our tests on compounds of Rh, Ir, Pd, Pt or Au with oxygen or a halogen, the gap in r²SCAN was typically 30 to 50% narrower than HSE06's, which may itself be too wide."], "caution": "Some of these results are doubtful; see the notes after them.", "structure": {"cell": {"a": 3.142, "b": 9.892, "c": 7.35}, "sites": [["Ca", "4c", 0, 0.2496, 0.25], ["Pt", "4a", 0, 0, 0], ["O", "4c", 0, 0.9168, 0.25], ["O", "8f", 0, 0.372, 0.5473]], "relaxed_in": "r²SCAN", "starting_structure": "a measured one from the Crystallography Open Database"}, "values": {"static_permittivity": 12.3, "electronic_permittivity": 6.39, "ionic_permittivity": 5.89, "refractive_index": 2.53, "principal_refractive_indices": [2.22, 2.637, 2.699], "birefringence": 0.478, "reflectance_below_the_gap": 0.188, "electronic_polarisability_Å3_per_formula_unit": 8.76, "static_permittivity_tensor": [[14.0, 0, 0], [0, 10.3, 0], [0, 0, 12.5]], "electronic_permittivity_tensor": [[7.28, 0, 0], [0, 4.93, 0], [0, 0, 6.95]], "born_charges_e": [{"site": "Ca", "mean": 2.71, "tensor": [[2.42, 0, 0], [0, 3.36, 0], [0, 0, 2.34]]}, {"site": "Pt", "mean": 2.97, "tensor": [[4.74, 0, 0], [0, 1.24, -0.54], [0, -1.62, 2.93]]}, {"site": "O1", "mean": -1.8, "tensor": [[-1.02, 0, 0], [0, -1.16, 0], [0, 0, -3.21]]}, {"site": "O2", "mean": -1.94, "tensor": [[-3.07, 0, 0], [0, -1.72, 0.34], [0, 0.29, -1.03]]}], "infrared_active_frequencies_cm-1": [119, 172, 187, 188, 268, 371, 389, 428, 502, 508, 536, 599, 623], "permittivity_that_each_adds": [0.09, 0.45, 0.91, 0.23, 1.14, 0.28, 0.29, 0.02, 1.51, 0.06, 0.32, 0.09, 0.49], "other_optical_frequencies_cm-1": [107, 143, 223, 267, 285, 331, 336, 498, 504, 548, 550, 559, 573, 671], "highest_polar_longitudinal_frequency_cm-1": 694}, "ground_state": {"method": "r²SCAN", "program": "dft", "energy_above_hull_meV_per_atom": 0, "magnetic_order": "none"}, "notes_on_the_results": {"notes": ["The k-mesh may be coarse for the vibrations. It wasn't refined further, since a small error in their forces would change the static permittivity by under 4%.", "Of the 5.89 that the ions add to the mean permittivity, 1.51 comes from the vibration at 502 cm⁻¹ (kinetic energy 88% O and 12% Pt), 1.14 from that at 268 cm⁻¹ (79% Ca and 16% Pt) and 0.91 from that at 187 cm⁻¹ (83% Ca and 16% Pt). The lowest vibration that adds 0.1 or more is at 172 cm⁻¹ (74% Ca and 18% Pt), and adds 0.45. The polar vibrations' mean frequency, weighted by what each adds and taken over inverse squares, is 275 cm⁻¹. That leaves out those under 172 cm⁻¹, which together add only 0.09.", "The lowest optical vibration's kinetic energy is 87% Pt and 13% O, and the highest one's 100% O.", "The structure's symmetry forbids piezoelectricity."], "on_the_method": {"known_error": "In our tests against measurements, in r²SCAN, electronic permittivities over 5, in transition metals' compounds, were typically 16% too high (12 crystals), and static ones under 20 in those compounds were 13% off (10, mostly measured at room temperature)."}}, "run_times": {"this_property": ["r²SCAN DFPT Γ-point phonons, permittivity and Born charges with their ground state (10 atoms, 144 k-points, 144-point k-mesh for the density and further k-points of its own for the field's response): 21 s on 16 vCPUs (AMD EPYC)."]}}